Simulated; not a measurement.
{"formula": "MgCd2ZnTe4", "space_group": "I-4", "property": "Pockels effect", "method": {"name": "r²SCAN perturbation theory for χ⁽²⁾, the Raman tensors and the Born charges, and r²SCAN+rVV10 finite displacements for the vibrations at Γ, in a clamped cell at 0 K and at low optical frequency", "program": "The DFT code, with our own scripts for combining those by Veithen, Gonze and Ghosez's formula", "known_error": "In our tests on ten bulk crystals with gaps over 1.5 eV in r²SCAN, a main entry was typically 16% from the measured one and 0.6 to 1.3 times it, but three or four times off against films of AlN and GaN, and other entries were rougher."}, "notes": ["r is in Voigt's notation, with x, y and z along a, b and c. Symmetry gives the entries that aren't listed, and all change sign in the inverted crystal.", "Each largest value is over all polarisations of the light and directions of the field. The field's sense, which isn't given, is the one that makes r positive, and its parts' signs follow that.", "A field E changes the refractive index n by −n³rE/2.", "The values leave out spin–orbit coupling.", "The remaining notes are on the crystal's structure and ground state.", "The gap in r²SCAN+rVV10 is typically 20 to 30% too narrow, by our tests.", "With spin–orbit coupling a gap in r²SCAN+rVV10 is usually too narrow, so it needn't be nearer the real one than the gap without."], "structure": {"cell": {"a": 6.387, "c": 12.766}, "sites": [["Mg", "2a", 0, 0, 0], ["Cd", "2b", 0, 0, 0.5], ["Cd", "2c", 0, 0.5, 0.25], ["Zn", "2d", 0, 0.5, 0.75], ["Te", "8g", 0.2345, 0.2593, 0.8711]], "relaxed_in": "r²SCAN+rVV10", "starting_structure": "a calculated one from the Open Quantum Materials Database"}, "values": {"largest_r_pm_per_V": 4.75, "largest_n3r_pm_per_V": 84.0, "largest_n3r_over_the_permittivity_along_the_field_pm_per_V": 8.81, "of_the_largest_r": {"light_polarised": "at θ = 56° from z and φ = 44° from x", "field": "at θ = 52° from z and φ = 44° from x", "electrons_part_pm_per_V": 4.15, "ions_part_pm_per_V": 0.6, "clamped_permittivity_along_the_field": 9.53, "vibrations_that_give_most": [{"frequency_cm-1": 57, "part_pm_per_V": 0.2, "kinetic_energy": "52% on Te and 38% on Cd"}, {"frequency_cm-1": 64, "part_pm_per_V": 0.14, "kinetic_energy": "60% on Te, 17% on Zn and 17% on Cd"}, {"frequency_cm-1": 134, "part_pm_per_V": 0.11, "kinetic_energy": "65% on Cd and 28% on Te"}]}, "r_pm_per_V": {"r63": 4.26, "r41": 4.03, "r51": 0.14, "r13": 0.11}, "electrons_parts_pm_per_V": {"r63": 3.57, "r41": 3.61, "r51": 0.11, "r13": 0.11}, "ions_parts_pm_per_V": {"r63": 0.69, "r41": 0.42, "r51": 0.03, "r13": 0.0}, "refractive_indices_for_light_polarised": {"across c": 2.61, "along c": 2.595}}, "ground_state": {"method": "r²SCAN+rVV10", "program": "dft", "energy_above_hull_meV_per_atom": 8, "magnetic_order": "none"}, "notes_on_the_results": {"notes": ["The electrons' response keeps r²SCAN's own gap, which is about 1.8 eV on its k-mesh, though a mesh can miss the band edges. The cell is clamped, as above its acoustic resonances, so the part that a piezoelectric strain adds is left out.", "The product n³r is largest for about the same light and field as r.", "The ratio of n³r to the clamped permittivity along the field is largest for about the same light and field as r."]}, "run_times": {"this_property": ["r²SCAN DFPT Raman tensors and χ⁽²⁾ with their ground state (8 atoms, 4×4×4 k-mesh, 7×7×7 k-mesh for the density and further k-points of its own for the field's response): 8.3 min on 16 vCPUs (AMD EPYC).", "r²SCAN+rVV10 finite-difference Γ-point phonons with their ground state (8 atoms, 75 k-points): 80 s on 16 vCPUs (AMD EPYC).", "r²SCAN DFPT permittivity and Born charges with their ground state (8 atoms, 75 k-points, 7×7×7 k-mesh for the density and further k-points of its own for the field's response): 54 s on 16 vCPUs (AMD EPYC).", "Together these used 2.8 vCPU-hours."]}}